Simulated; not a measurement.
{"formula": "BiMgF6", "space_group": "P-31c", "property": "magnetic ground state among collinear orders", "method": {"name": "r²SCAN", "program": "dft", "known_error": "On insulators without a U in our tests, it told rightly whether a magnet has a net moment or is an antiferromagnet in 124 of 135, missed measured ordered moments by 0.4 μB on average, and gave an order to 9 of 22 that really have none. Its competing phases and elements may have used any of our builds. Put on one zero, their energies agreed within 0.13 meV per atom in nine of ten, but about one magnetic run in fifty ended in another state."}, "notes": ["The moments are spins alone, and a site's is that within a sphere whose radius is about 0.4 of its atom's shortest bond.", "The values leave out spin–orbit coupling."], "caution": "Some of these results are doubtful; see the notes after them.", "values": {"magnetic_order": "antiferromagnetic", "kind_of_order_is_decided_in_this_method": true, "net_moment_μB_per_formula_unit": 0.0, "site_moments_μB": {"Bi": [0.14, -0.14], "F": [0.11, -0.11]}, "list_of_orders": [{"order": "the ground state's order", "energy_meV_per_magnetic_atom": -2.4}, {"order": "parallel spins", "energy_meV_per_magnetic_atom": 0}, {"order": "no moments", "energy_meV_per_magnetic_atom": 11.8}]}, "structure": {"cell": {"a": 5.136, "c": 9.771}, "sites": [["Bi", "2b", 0, 0, 0], ["Mg", "2c", "1/3", "2/3", 0.25], ["F", "12i", 0.0281, 0.3496, 0.1291]], "relaxed_in": "r²SCAN", "starting_structure": "a calculated one from the Alexandria database"}, "ground_state": {"method": "r²SCAN", "program": "dft", "energy_above_hull_meV_per_atom": 74}, "notes_on_the_results": {"notes": ["By their coarse meshes of k-points, the list's energies can be several meV off.", "Spins are parallel out to 2.77 Å, and opposed in all of the F–F pairs at 2.80 Å and in all at 2.90 Å. The spins form (001) layers 1.3 to 2.4 Å apart, three up and three down.", "This is the lowest state found from six collinear starts. The list's distances and energies, per Bi or F atom, are from rougher runs with fewer k-points, on the structure relaxed from parallel spins. With the full k-points, and relaxed only where that promised a gain, this state lies 2.3 meV per Bi or F atom below parallel spins. Relaxing this order promised next to no gain, so its structure is the one to which the parallel start relaxed. In the list, the states at 0 and +11.8 are metals.", "In r²SCAN, a gap as narrow as this crystal's is often half the real one, or less.", "By the formula's charges, its Bi has a partly filled s shell, so in the real crystal those ions may split into two valences, and have no moments. In our tests the lowest forms of BaBiO₃, SrBiO₃ and BiO₂ had two Bi sites and no moments."]}}